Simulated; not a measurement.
{"material": "amorphous Hf₇₁Ta₁₂Al₁₀Zr₇ oxide", "nominal_atomic_percent": {"Al": 3.32, "Hf": 23.59, "O": 66.78, "Ta": 3.99, "Zr": 2.33}, "how_its_cells_were_made": "The learned potential PET-MAD-S 1.6 cooled 6 melts of about 100 atoms (starting temperature 4200 to 4500 K) at 93 to 98 K/ps, with its pressure corrected to DFT's, to 45% of their starting temperature, and then to 300 K in a few ps. VASP, in r²SCAN+rVV10 without spin, then relaxed each glass's atoms and volume at 0 K. Springs kept the hot anions from pairing. So fast a quench leaves more disorder than a real glass has, and the composition may really crystallise or unmix.", "cell": "Number 6 of 6. One cell's values scatter about the glass's.", "atoms_in_the_cell": {"Al": 4, "Hf": 23, "O": 66, "Ta": 4, "Zr": 2}, "structure": {"method": "A learned potential's quench, last relaxed in r²SCAN+rVV10 by our DFT code.", "cubic_cell_side_angstrom": 10.541, "positions_angstrom": {"Al": [[3.96, 4.82, 7.6], [9.26, 7.78, 4.53], [10.43, 0.04, 10.4], [5.79, 2.51, 8.02]], "Hf": [[3.11, 1.07, 7.22], [5.75, 10.39, 10.37], [0.07, 3.39, 6.35], [6.29, 6.45, 4.72], [8.49, 7.89, 9.49], [7.95, 9.98, 2.48], [8.62, 0.36, 8.06], [0.73, 5.33, 9.0], [6.33, 2.8, 1.81], [7.79, 2.08, 5.26], [3.91, 8.3, 7.84], [3.73, 0.71, 3.23], [6.29, 9.66, 5.43], [0.58, 8.47, 7.46], [1.18, 3.29, 2.81], [0.37, 0.39, 5.47], [2.9, 1.49, 0.3], [2.57, 8.13, 0.38], [3.5, 8.46, 4.4], [3.66, 5.5, 2.79], [3.97, 4.41, 10.46], [0.95, 9.78, 2.51], [6.13, 6.84, 1.43]], "O": [[5.18, 7.88, 5.71], [0.77, 5.29, 6.99], [9.62, 1.44, 9.71], [7.54, 2.21, 8.52], [4.92, 7.22, 3.18], [1.54, 10.19, 0.38], [9.12, 7.23, 0.68], [3.89, 6.54, 0.83], [3.62, 1.41, 5.15], [6.71, 8.8, 1.4], [5.07, 2.2, 3.27], [6.17, 2.64, 6.17], [6.96, 0.87, 1.33], [8.05, 4.75, 8.51], [5.98, 5.3, 6.45], [0.18, 7.48, 5.62], [8.81, 3.82, 5.56], [9.89, 9.47, 3.86], [7.43, 7.48, 7.7], [4.94, 9.87, 3.99], [10.42, 3.5, 8.37], [9.44, 1.6, 6.51], [5.27, 4.73, 1.54], [2.96, 3.69, 3.62], [6.74, 6.65, 10.05], [10.09, 7.0, 8.51], [9.64, 9.65, 6.62], [9.84, 6.66, 3.21], [2.99, 9.09, 2.39], [5.14, 4.89, 4.11], [1.6, 10.18, 6.98], [2.71, 4.8, 8.87], [0.93, 7.97, 1.75], [4.31, 0.34, 1.2], [4.61, 6.48, 8.2], [2.34, 3.39, 0.71], [7.77, 3.48, 0.56], [2.34, 1.4, 9.0], [1.98, 10.02, 4.36], [2.16, 8.24, 8.85], [7.18, 0.33, 6.69], [3.17, 5.06, 6.01], [0.09, 1.95, 4.1], [7.47, 9.73, 9.37], [9.69, 10.33, 1.44], [7.56, 3.16, 3.45], [8.28, 6.33, 5.17], [7.25, 5.97, 2.8], [2.53, 7.71, 6.35], [10.01, 4.78, 10.46], [0.63, 4.58, 4.6], [7.5, 8.47, 4.25], [4.42, 8.91, 9.81], [4.4, 9.96, 6.8], [2.51, 6.78, 3.92], [1.94, 1.32, 2.27], [9.98, 9.47, 9.11], [9.99, 4.26, 2.26], [7.37, 0.48, 4.1], [4.74, 2.62, 0.33], [1.35, 6.51, 10.51], [5.15, 1.03, 8.83], [1.69, 5.29, 2.17], [5.37, 4.19, 8.84], [1.48, 2.03, 6.31], [4.04, 2.99, 7.22]], "Ta": [[8.81, 3.32, 9.59], [6.6, 5.88, 8.15], [1.56, 6.06, 5.45], [0.02, 6.13, 1.45]], "Zr": [[8.79, 4.84, 3.78], [4.39, 3.29, 5.12]]}}, "density": {"method": "The volume that VASP's r²SCAN+rVV10 gave after the learned potential's quench.", "known_error": "It was 4% from the measured density (root mean square) in 45 oxide glasses and dense films.", "g_per_cm3": 8.76}, "thermal_conductivity": {"method": "Calculated by the harmonic theory of Allen and Feldman, in r²SCAN+rVV10 without spin, by our plane-wave PAW DFT code. That relaxed the cell's atoms again at its volume, to 0.003 eV/Å, and found its force constants by perturbation theory, at 500 eV and Γ. They were interpolated to 4×4×4 wavevectors, with the long-ranged forces of the Born charges. A mode's diffusivity sums its couplings to the others by the heat flux, and we gave that sum's delta function a Gaussian's standard deviation of 1.2 meV, which is four spacings of the lower half of the modes. The modes have Bose–Einstein statistics, and the structure is frozen at every temperature. Anharmonicity, the long free paths of sound waves, any electrons' heat and a film's interfaces are left out.", "known_error": "It usually reads low, and it failed its check on films. For about 55 bulk oxide glasses at room temperature, it gave a median 0.8 of the measured value, and 0.65 to 1.1 for eight in ten. About a quarter of those were measured as diffusivities, which we multiplied by our own heat capacities. For 19 oxide and nitride films the median was 0.8 too, but that range was 0.5 to 1.6, and it predicted the changes between one laboratory's films no better than assuming none. In–Zn and In–Ga–Zn oxides read 0.45 to 0.75, and no oxide of Hf or Zr could be checked. Other temperatures are nearly unchecked, and the cold values can be much lower still, as Si₃N₄'s was at 100 K.", "at_300_k_w_per_m_k": 0.881, "along_x_y_and_z_at_300_k_w_per_m_k": [0.825, 0.887, 0.93], "by_temperature_w_per_m_k": {"100 K": 0.406, "150 K": 0.577, "200 K": 0.711, "250 K": 0.809, "300 K": 0.881, "400 K": 0.972, "500 K": 1.02, "600 K": 1.05}}, "dielectric_response": {"method": "Perturbation theory in r²SCAN+rVV10 by our DFT code, on a shifted 2×2×2 mesh, with the ions' part from the harmonic modes at Γ. One soft mode can dominate that part in a cell.", "known_error": "These weren't themselves checked against measurements. In 356 oxide cells both constants were a median 2% above those of a method in VASP, whose static constant erred by about 25% against measured oxides. That one was 1.6 to 1.8 times too high for five of nine films with much La or Zr, and only 0.4 to 0.6 of the four highest measured constants, those of Nb₂O₅, SrTa₂O₆, LaLuO₃ and a bismuth borate.", "electronic_dielectric_constant": 4.44, "static_dielectric_constant": 20.7, "mean_born_charges_e": {"Al": 3.18, "Hf": 5.02, "O": -2.49, "Ta": 6.41, "Zr": 5.22}}, "run_times": ["r²SCAN+rVV10 relaxation, perturbation theory with a field and Allen–Feldman sums in our DFT code (99 atoms): 829 s on 16 vCPUs (AMD EPYC)."]}